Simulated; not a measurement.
{"material": "amorphous SiO₂/largely crystalline HfO₂ with an oxide layer of 50% Ca and 50% Ta", "family": "dipole layers between amorphous silica and largely crystalline hafnia", "design": {"dopant": "Ta", "codopant": "Ca", "share": 50}, "added_cations_1e14_per_cm2": {"Ca": 3.63, "Ta": 3.63}, "method": "Learned potentials made this structure. NEP89 quenched the two films, and PET-MAD relaxed them, and then, with every mass set to 25 u, melted the middle of the stack at 5000 K, held it at 3200 K for 4.5 ps, cooled it to 1400 K in 9 ps and then to 100 K, and relaxed it. r²SCAN at 500 eV (PAW, Γ point, dipole correction) then relaxed it for up to 12 steps, towards 0.12 eV/Å. Atoms tagged 0 stayed where the potentials put them, and those tagged 2 moved as one body. The undoped stacks' and crystalline oxides' values were calculated beforehand in the DFT code, with the same PAW files. A threshold shift is the vacuum step of a blank, which is the same stack with a layer of HfO₂, less this stack's.", "check_against_measurements": "This method missed its check: for six elements, differences between mean shifts were 0.32 V off, where 0.25 was allowed and predicting no change gives 0.44. That supports a large change's direction, and not its size. The other quantities are unchecked. No measured shift was compared for Ca.", "limits": "There is no silicon channel, gate metal or fixed charge, and the layer was put at the interface by hand. The potentials have no explicit long-range electrostatics. PET-MAD's energies favour large dipoles more than r²SCAN's do, so it probably exaggerates differences between layers. The slab's free faces can set its gap. The melt's height is fixed by an assumed volume for each oxide, which the added thickness mostly repeats.", "note": "This is one small glass. Its step scatters from glass to glass by 0.6 to 1.2 V, depending on the layer, so only the mean of many is a prediction. A state's shares are as the DFT code divides it among the atoms, and another division would give other shares.", "zero_of_the_shifts": "The blank only adds HfO₂ to HfO₂, which should shift nothing, yet its vacuum step lies 0.26 ± 0.05 V from that of the stack with no layer, for an unknown cause. So the zero of these shifts is unsure by about that much, and those from the blank were mostly more negative than the measured ones.", "threshold_shift_of_all_cells_V": {"mean": -0.554, "standard_error": 0.076, "cells": 128, "mean_from_the_stack_with_no_layer": -0.289}, "r2SCAN": {"vacuum_step_hafnia_less_silica_eV": -0.097, "slab_gap_eV": 4.023, "highest_filled_state_shares": {"O": 0.95, "Si": 0.0, "Hf": 0.05, "Ta": 0.0, "Ca": 0.0}, "lowest_empty_state_shares": {"O": 0.35, "Si": 0.03, "Hf": 0.04, "Ta": 0.58, "Ca": 0.0}, "threshold_shift_V": -1.452, "largest_force_left_eV_per_angstrom": 0.066, "dopants": {"Ca": {"effective_coordination_number": 6.0, "oxygen_bond_angstrom": 2.365, "share_of_its_oxygens_on_Si": 0.23, "share_of_its_oxygens_on_Hf": 0.86}, "Ta": {"effective_coordination_number": 4.91, "oxygen_bond_angstrom": 1.927, "share_of_its_oxygens_on_Si": 0.44, "share_of_its_oxygens_on_Hf": 0.44}}, "Si_O_Si_bridges": 42, "oxygens_on_one_Si": 12, "O_O_bonds": 0}, "structure_from_the_learned_potentials": {"cell_angstrom": [10.5, 10.5, 29.0], "elements": "O O Si O O O O O O O Si O O O Si Si O O Si Si O O Si Si O O Si O Si Si O Si Si Si Si Si O Si Si O Si O Si O O O O O Si O O O O O O Si O O O O O O O Si O O Si O O O O O Hf O O Hf O O O O O Hf Hf Hf O Hf O O O O Hf O O O Hf O O Hf Hf O O O O O O O Hf O O O Hf Hf Hf O O O O O O O O Hf O O O Hf Hf Hf O Hf O Hf O O Hf O O O O Hf Hf Hf O O Ta O Ta O O O O Ca O O Ta Ca Ca O O O Ta Ca O O O O", "tags": "0101110100101101000010010111110001110000000001010000111101111101111110002112122122111122222122111122112112122111211221212211211212222112112212211111111111111111111111", "positions_angstrom": [[8.918, 8.432, 8.253], [3.809, 7.496, 18.046], [9.775, 1.052, 7.02], [8.046, 10.243, 10.002], [0.327, 9.69, 9.86], [5.656, 0.441, 10.919], [4.837, 8.443, 7.851], [9.581, 9.152, 13.457], [6.283, 1.078, 8.467], [0.777, 1.049, 6.432], [8.917, 7.996, 12.48], [5.702, 6.305, 5.423], [9.031, 0.228, 15.68], [4.973, 6.702, 9.871], [7.134, 6.383, 6.295], [2.182, 0.9, 15.109], [3.78, 4.45, 5.168], [2.109, 9.531, 5.307], [1.842, 8.138, 6.149], [5.511, 2.351, 7.822], [5.153, 9.458, 16.798], [2.535, 3.349, 7.122], [4.111, 5.93, 5.819], [7.924, 3.9, 10.306], [6.579, 3.515, 7.599], [0.59, 1.339, 11.231], [0.664, 0.816, 9.693], [10.275, 10.345, 18.054], [6.651, 8.918, 17.034], [9.25, 9.168, 9.681], [4.159, 5.885, 7.443], [8.142, 3.76, 7.321], [2.794, 3.078, 8.691], [1.843, 1.593, 12.236], [2.363, 4.467, 11.28], [10.053, 5.102, 12.406], [8.94, 2.442, 6.72], [2.239, 0.499, 6.006], [9.228, 8.556, 6.663], [8.087, 7.658, 5.893], [5.133, 6.892, 8.286], [8.111, 5.044, 6.296], [3.501, 2.99, 5.857], [4.367, 2.756, 8.89], [4.866, 2.257, 6.347], [9.064, 4.352, 11.369], [2.849, 6.98, 5.5], [6.543, 4.743, 10.634], [3.508, 9.333, 8.181], [3.264, 0.193, 7.287], [6.653, 6.576, 7.837], [2.259, 8.384, 7.718], [4.352, 8.947, 12.051], [1.058, 5.317, 11.781], [2.309, 3.126, 12.164], [4.197, 10.254, 11.095], [0.204, 7.961, 6.205], [2.232, 4.218, 9.672], [7.516, 2.324, 10.452], [5.637, 6.532, 12.46], [7.387, 8.361, 12.97], [1.385, 1.249, 13.726], [8.663, 4.085, 8.832], [6.916, 0.895, 9.97], [3.522, 9.758, 9.722], [9.46, 6.541, 12.87], [5.297, 5.697, 11.119], [1.925, 1.688, 9.106], [10.071, 4.294, 13.818], [9.102, 10.183, 6.411], [2.8, 1.732, 5.075], [9.939, 0.973, 8.64], [10.372, 7.936, 23.499], [5.326, 10.072, 20.095], [7.523, 2.228, 18.823], [6.871, 2.688, 23.501], [1.632, 5.077, 20.235], [1.624, 3.981, 23.873], [3.371, 1.212, 22.111], [3.152, 5.007, 18.165], [10.37, 9.187, 21.915], [3.371, 2.686, 23.499], [5.077, 5.895, 18.057], [10.356, 9.014, 19.682], [3.711, 1.511, 15.005], [8.697, 6.325, 18.553], [8.622, 1.542, 23.925], [3.371, 6.463, 22.113], [6.872, 6.462, 22.113], [8.62, 9.231, 23.873], [8.622, 5.35, 22.4], [8.662, 10.33, 20.295], [10.372, 6.465, 22.109], [1.62, 1.54, 23.923], [8.741, 1.283, 17.515], [7.113, 5.103, 18.242], [5.581, 5.673, 16.197], [0.043, 3.819, 19.868], [3.372, 7.937, 23.5], [5.121, 1.54, 23.925], [1.432, 10.374, 20.174], [10.077, 7.705, 17.951], [10.371, 1.214, 22.112], [2.178, 9.777, 15.226], [6.551, 1.668, 16.322], [5.122, 6.79, 23.925], [1.556, 6.386, 18.242], [6.87, 9.186, 21.916], [10.37, 3.938, 21.919], [5.294, 3.63, 17.759], [7.12, 9.174, 19.872], [5.732, 1.589, 14.573], [6.873, 7.935, 23.5], [10.372, 5.169, 18.347], [5.874, 3.521, 14.581], [5.117, 3.981, 23.874], [8.618, 3.982, 23.875], [1.634, 2.549, 20.098], [6.872, 1.213, 22.113], [5.082, 2.579, 20.21], [8.624, 6.79, 23.925], [5.121, 0.1, 22.4], [8.604, 7.714, 20.029], [5.892, 9.931, 14.157], [3.371, 3.937, 21.915], [3.392, 3.598, 19.771], [6.672, 3.728, 19.802], [1.62, 0.101, 22.398], [5.113, 5.222, 20.127], [5.121, 5.351, 22.401], [5.12, 9.231, 23.873], [8.62, 0.102, 22.4], [6.871, 3.936, 21.917], [1.44, 7.711, 19.688], [1.471, 1.147, 18.512], [1.619, 9.231, 23.871], [10.228, 2.348, 18.471], [8.645, 4.86, 20.238], [3.371, 9.185, 21.916], [10.371, 2.686, 23.501], [6.685, 3.977, 16.356], [1.62, 5.351, 22.401], [1.62, 6.79, 23.925], [1.816, 7.488, 16.514], [3.301, 8.699, 16.494], [3.219, 2.163, 18.262], [9.958, 4.457, 15.712], [7.374, 10.094, 17.956], [3.864, 5.018, 11.487], [8.782, 3.077, 16.306], [7.504, 8.614, 15.713], [3.146, 3.475, 16.395], [6.664, 7.705, 18.179], [1.45, 1.613, 16.347], [7.993, 10.01, 14.29], [0.016, 8.95, 16.131], [5.308, 1.19, 18.328], [1.203, 4.673, 16.197], [7.531, 1.157, 13.591], [3.168, 0.736, 11.833], [5.368, 8.195, 13.416], [3.312, 8.963, 19.753], [9.093, 8.093, 10.887], [4.218, 7.881, 14.812], [2.71, 9.977, 17.769], [8.811, 5.794, 16.228]]}, "structure_after_r2SCAN": {"cell_angstrom": [10.5, 10.5, 29.0], "elements": "O O Si O O O O O O O Si O O O Si Si O O Si Si O O Si Si O O Si O Si Si O Si Si Si Si Si O Si Si O Si O Si O O O O O Si O O O O O O Si O O O O O O O Si O O Si O O O O O Hf O O Hf O O O O O Hf Hf Hf O Hf O O O O Hf O O O Hf O O Hf Hf O O O O O O O Hf O O O Hf Hf Hf O O O O O O O O Hf O O O Hf Hf Hf O Hf O Hf O O Hf O O O O Hf Hf Hf O O Ta O Ta O O O O Ca O O Ta Ca Ca O O O Ta Ca O O O O", "tags": "0101110100101101000010010111110001110000000001010000111101111101111110002112122122111122222122111122112112122111211221212211211212222112112212211111111111111111111111", "positions_angstrom": [[8.918, 8.432, 8.253], [4.196, 7.276, 17.872], [9.775, 1.052, 7.02], [8.077, 10.187, 10.004], [0.374, 9.684, 9.804], [5.7, 0.424, 10.906], [4.837, 8.443, 7.851], [9.848, 9.024, 13.31], [6.283, 1.078, 8.467], [0.777, 1.049, 6.432], [9.109, 7.876, 12.395], [5.702, 6.305, 5.423], [9.389, 0.085, 15.558], [4.998, 6.655, 9.859], [7.134, 6.383, 6.295], [2.501, 0.786, 15.0], [3.78, 4.45, 5.168], [2.109, 9.531, 5.307], [1.842, 8.138, 6.149], [5.511, 2.351, 7.822], [5.551, 9.252, 16.714], [2.535, 3.349, 7.122], [4.111, 5.93, 5.819], [7.981, 3.848, 10.316], [6.579, 3.515, 7.599], [0.619, 1.29, 11.241], [0.674, 0.815, 9.69], [10.744, 10.1, 17.898], [7.054, 8.713, 16.915], [9.304, 9.138, 9.671], [4.159, 5.885, 7.443], [8.142, 3.76, 7.321], [2.794, 3.078, 8.691], [1.904, 1.538, 12.214], [2.439, 4.44, 11.268], [10.161, 4.982, 12.401], [8.94, 2.442, 6.72], [2.239, 0.499, 6.006], [9.228, 8.556, 6.663], [8.087, 7.658, 5.893], [5.133, 6.892, 8.286], [8.111, 5.044, 6.296], [3.501, 2.99, 5.857], [4.367, 2.756, 8.89], [4.866, 2.257, 6.347], [9.144, 4.247, 11.373], [2.849, 6.98, 5.5], [6.59, 4.668, 10.597], [3.508, 9.333, 8.181], [3.264, 0.193, 7.287], [6.653, 6.576, 7.837], [2.259, 8.384, 7.718], [4.468, 8.92, 12.043], [1.136, 5.284, 11.749], [2.362, 3.07, 12.101], [4.255, 10.208, 11.087], [0.204, 7.961, 6.205], [2.282, 4.245, 9.654], [7.588, 2.268, 10.435], [5.824, 6.486, 12.372], [7.601, 8.299, 12.848], [1.544, 1.154, 13.717], [8.663, 4.085, 8.832], [6.958, 0.858, 9.956], [3.554, 9.722, 9.721], [9.546, 6.411, 12.84], [5.371, 5.643, 11.09], [1.921, 1.703, 9.102], [10.298, 4.147, 13.781], [9.102, 10.183, 6.411], [2.8, 1.732, 5.075], [9.939, 0.973, 8.64], [10.84, 7.655, 23.36], [5.783, 9.83, 19.972], [7.924, 1.992, 18.658], [7.34, 2.407, 23.362], [2.082, 4.843, 20.084], [2.093, 3.701, 23.734], [3.84, 0.932, 21.973], [3.588, 4.801, 18.025], [10.838, 8.907, 21.776], [3.84, 2.406, 23.36], [5.517, 5.692, 17.919], [10.81, 8.768, 19.534], [4.002, 1.432, 14.768], [9.143, 6.079, 18.438], [9.09, 1.262, 23.787], [3.84, 6.183, 21.975], [7.341, 6.182, 21.974], [9.089, 8.95, 23.734], [9.09, 5.07, 22.262], [9.121, 10.097, 20.136], [10.841, 6.185, 21.971], [2.089, 1.26, 23.785], [9.205, 1.05, 17.436], [7.556, 4.881, 18.11], [6.028, 5.506, 16.074], [0.511, 3.591, 19.741], [3.84, 7.656, 23.362], [5.59, 1.26, 23.786], [1.886, 10.116, 20.044], [10.482, 7.468, 17.804], [10.84, 0.933, 21.974], [2.565, 9.665, 15.119], [6.834, 1.51, 16.111], [5.591, 6.51, 23.786], [2.001, 6.158, 18.037], [7.339, 8.906, 21.778], [10.839, 3.657, 21.78], [5.72, 3.458, 17.611], [7.574, 8.939, 19.739], [6.045, 1.507, 14.368], [7.342, 7.655, 23.361], [10.813, 4.889, 18.143], [6.285, 3.422, 14.411], [5.586, 3.701, 23.735], [9.087, 3.702, 23.736], [2.103, 2.315, 19.986], [7.34, 0.933, 21.975], [5.535, 2.346, 20.049], [9.092, 6.51, 23.787], [5.59, -0.18, 22.262], [9.051, 7.472, 19.902], [6.184, 9.842, 14.095], [3.84, 3.656, 21.777], [3.847, 3.377, 19.633], [7.121, 3.493, 19.667], [2.089, -0.18, 22.259], [5.57, 4.983, 19.988], [5.59, 5.07, 22.262], [5.589, 8.95, 23.735], [9.089, -0.179, 22.262], [7.34, 3.655, 21.779], [1.883, 7.471, 19.492], [1.929, 0.936, 18.416], [2.088, 8.951, 23.733], [10.657, 2.093, 18.417], [9.116, 4.614, 20.093], [3.84, 8.905, 21.777], [10.84, 2.406, 23.362], [7.106, 3.777, 16.213], [2.089, 5.071, 22.262], [2.089, 6.51, 23.787], [2.191, 7.356, 16.371], [3.688, 8.544, 16.387], [3.662, 1.975, 18.117], [10.383, 4.258, 15.692], [7.81, 9.878, 17.814], [3.943, 4.975, 11.499], [9.193, 2.864, 16.254], [7.866, 8.45, 15.561], [3.574, 3.318, 16.262], [7.074, 7.495, 18.052], [1.831, 1.487, 16.279], [8.308, 9.913, 14.188], [0.359, 8.734, 15.98], [5.729, 0.96, 18.184], [1.667, 4.577, 16.003], [7.848, 1.023, 13.408], [3.216, 0.698, 11.774], [5.611, 8.157, 13.313], [3.764, 8.726, 19.625], [9.246, 7.985, 10.801], [4.55, 7.717, 14.726], [3.164, 9.822, 17.675], [9.217, 5.596, 16.116]]}, "run_times": ["melt and quench of 2 cells with the learned potential PET-MAD, 64 runs (166 atoms): 2,098 to 5,606 s each on 4 vCPUs (AMD EPYC, Intel Xeon).", "r²SCAN relaxation, 128 runs (166 atoms): 123 to 838 s each on 16 vCPUs (AMD EPYC, Intel Xeon).", "HSE06 single point, 4 runs (166 atoms): 647 to 908 s each on 16 vCPUs (AMD EPYC, Intel Xeon)."]}